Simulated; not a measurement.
{"formula": "C14H16N6O2", "space_group": "Cc", "property": "electric field gradients and quadrupole couplings", "method": {"name": "r²SCAN+rVV10", "program": "dft", "known_error": "In our tests on 74 crystals, 83 quadrupole couplings of various elements lay typically 10% from the measured ones, and within 25% four times in five, though small ones can be far off."}, "notes": ["The gradients are for atoms at rest. Vzz is the tensor's principal value of largest size. A coupling is the size of eQVzz/h, for the isotope's tabulated quadrupole moment Q (Stone, IAEA, INDC(NDS)-0833, 2021). A site's number counts its element's sites in the structure's order.", "Our tests had no ²H, and no ¹⁴N in a molecule. Where water or a CH₃, NH₃ or NH₄ group turns, a measured coupling is an average, and can be far smaller.", "The remaining notes are on the crystal's structure and ground state.", "In a crystal of molecules, the gap in r²SCAN+rVV10 was typically 35 to 45% narrower than by G₀W₀ in our tests."], "caution": "Some of these results are doubtful; see the notes after them.", "values": {"sites": {"C1": {"Vzz_1e21_V_per_m2": 1.12, "asymmetry": 0.63}, "C2": {"Vzz_1e21_V_per_m2": 1.89, "asymmetry": 0.78}, "C3": {"Vzz_1e21_V_per_m2": -2.82, "asymmetry": 0.17}, "C4": {"Vzz_1e21_V_per_m2": 0.96, "asymmetry": 0.41}, "C5": {"Vzz_1e21_V_per_m2": 2.31, "asymmetry": 0.86}, "C6": {"Vzz_1e21_V_per_m2": 0.97, "asymmetry": 0.48}, "C7": {"Vzz_1e21_V_per_m2": 2.88, "asymmetry": 0.58}, "C8": {"Vzz_1e21_V_per_m2": 3.28, "asymmetry": 0.01}, "C9": {"Vzz_1e21_V_per_m2": 3.65, "asymmetry": 0.11}, "C10": {"Vzz_1e21_V_per_m2": 2.53, "asymmetry": 0.42}, "C11": {"Vzz_1e21_V_per_m2": 3.07, "asymmetry": 0.15}, "C12": {"Vzz_1e21_V_per_m2": 1.06, "asymmetry": 0.94}, "C13": {"Vzz_1e21_V_per_m2": 2.76, "asymmetry": 0.26}, "C14": {"Vzz_1e21_V_per_m2": 2.84, "asymmetry": 0.49}, "H1": {"Vzz_1e21_V_per_m2": 2.74, "asymmetry": 0.04, "isotope": "2H", "quadrupole_coupling_size_MHz": 0.189, "highest_NQR_line_MHz": 0.144}, "H2": {"Vzz_1e21_V_per_m2": 1.78, "asymmetry": 0.27, "isotope": "2H", "quadrupole_coupling_size_MHz": 0.123, "highest_NQR_line_MHz": 0.101}, "H3": {"Vzz_1e21_V_per_m2": 2.97, "asymmetry": 0.08, "isotope": "2H", "quadrupole_coupling_size_MHz": 0.206, "highest_NQR_line_MHz": 0.158}, "H4": {"Vzz_1e21_V_per_m2": 2.82, "asymmetry": 0.03, "isotope": "2H", "quadrupole_coupling_size_MHz": 0.195, "highest_NQR_line_MHz": 0.147}, "H5": {"Vzz_1e21_V_per_m2": 2.8, "asymmetry": 0.07, "isotope": "2H", "quadrupole_coupling_size_MHz": 0.193, "highest_NQR_line_MHz": 0.149}, "H6": {"Vzz_1e21_V_per_m2": 2.77, "asymmetry": 0.03, "isotope": "2H", "quadrupole_coupling_size_MHz": 0.191, "highest_NQR_line_MHz": 0.145}, "H7": {"Vzz_1e21_V_per_m2": 2.84, "asymmetry": 0.05, "isotope": "2H", "quadrupole_coupling_size_MHz": 0.196, "highest_NQR_line_MHz": 0.149}, "H8": {"Vzz_1e21_V_per_m2": 2.78, "asymmetry": 0.03, "isotope": "2H", "quadrupole_coupling_size_MHz": 0.192, "highest_NQR_line_MHz": 0.145}, "H9": {"Vzz_1e21_V_per_m2": 2.88, "asymmetry": 0.04, "isotope": "2H", "quadrupole_coupling_size_MHz": 0.199, "highest_NQR_line_MHz": 0.151}, "H10": {"Vzz_1e21_V_per_m2": 2.78, "asymmetry": 0.02, "isotope": "2H", "quadrupole_coupling_size_MHz": 0.192, "highest_NQR_line_MHz": 0.145}, "H11": {"Vzz_1e21_V_per_m2": 2.67, "asymmetry": 0.05, "isotope": "2H", "quadrupole_coupling_size_MHz": 0.185, "highest_NQR_line_MHz": 0.141}, "H12": {"Vzz_1e21_V_per_m2": 2.9, "asymmetry": 0.04, "isotope": "2H", "quadrupole_coupling_size_MHz": 0.2, "highest_NQR_line_MHz": 0.152}, "H13": {"Vzz_1e21_V_per_m2": 2.8, "asymmetry": 0.04, "isotope": "2H", "quadrupole_coupling_size_MHz": 0.193, "highest_NQR_line_MHz": 0.147}, "H14": {"Vzz_1e21_V_per_m2": 2.9, "asymmetry": 0.22, "isotope": "2H", "quadrupole_coupling_size_MHz": 0.2, "highest_NQR_line_MHz": 0.161}, "H15": {"Vzz_1e21_V_per_m2": 2.77, "asymmetry": 0.04, "isotope": "2H", "quadrupole_coupling_size_MHz": 0.192, "highest_NQR_line_MHz": 0.146}, "H16": {"Vzz_1e21_V_per_m2": 2.8, "asymmetry": 0.05, "isotope": "2H", "quadrupole_coupling_size_MHz": 0.194, "highest_NQR_line_MHz": 0.147}, "O1": {"Vzz_1e21_V_per_m2": 19.8, "asymmetry": 0.24, "isotope": "17O", "quadrupole_coupling_size_MHz": 12.3, "highest_NQR_line_MHz": 3.64}, "O2": {"Vzz_1e21_V_per_m2": -15.8, "asymmetry": 0.19, "isotope": "17O", "quadrupole_coupling_size_MHz": 9.75, "highest_NQR_line_MHz": 2.9}, "N1": {"Vzz_1e21_V_per_m2": -12.5, "asymmetry": 0.21, "Vzz_axis": "at 40° to its shortest bond (to C)", "isotope": "14N", "quadrupole_coupling_size_MHz": 6.17, "highest_NQR_line_MHz": 4.94}, "N2": {"Vzz_1e21_V_per_m2": -8.61, "asymmetry": 0.38, "Vzz_axis": "at 88° to its shortest bond (to C)", "isotope": "14N", "quadrupole_coupling_size_MHz": 4.26, "highest_NQR_line_MHz": 3.6}, "N3": {"Vzz_1e21_V_per_m2": 8.69, "asymmetry": 0.55, "Vzz_axis": "at 57° to its shortest bond (to C)", "isotope": "14N", "quadrupole_coupling_size_MHz": 4.3, "highest_NQR_line_MHz": 3.81}, "N4": {"Vzz_1e21_V_per_m2": -10.1, "asymmetry": 0.31, "Vzz_axis": "at 58° to its shortest bond (to C)", "isotope": "14N", "quadrupole_coupling_size_MHz": 4.99, "highest_NQR_line_MHz": 4.13}, "N5": {"Vzz_1e21_V_per_m2": -10.8, "asymmetry": 0.46, "Vzz_axis": "at 43° to its shortest bond (to C)", "isotope": "14N", "quadrupole_coupling_size_MHz": 5.33, "highest_NQR_line_MHz": 4.61}, "N6": {"Vzz_1e21_V_per_m2": -8.28, "asymmetry": 0.65, "Vzz_axis": "at 90° to the line to its nearest atom, an H", "isotope": "14N", "quadrupole_coupling_size_MHz": 4.09, "highest_NQR_line_MHz": 3.74}}}, "structure": {"cell": {"a": 24.484, "b": 7.435, "c": 8.117, "beta": 106.93}, "sites": [["C", "4a", 0, 0.0245, 0], ["C", "4a", 0.0283, 0.3751, 0.4935], ["C", "4a", 0.0513, 0.0508, 0.4638], ["C", "4a", 0.0963, 0.0315, 0.9232], ["C", "4a", 0.1321, 0.1082, 0.3994], ["C", "4a", 0.1868, 0.0997, 0.3554], ["C", "4a", 0.223, 0.3546, 0.9754], ["C", "4a", 0.2291, 0.3369, 0.8114], ["C", "4a", 0.2808, 0.2728, 0.7967], ["C", "4a", 0.3131, 0.247, 0.1043], ["C", "4a", 0.3234, 0.2271, 0.9443], ["C", "4a", 0.3513, 0.2652, 0.4339], ["C", "4a", 0.3565, 0.1961, 0.2666], ["C", "4a", 0.4724, 0.0978, 0.862], ["H", "4a", 0.0097, 0.1546, 0.0633], ["H", "4a", 0.1064, 0.4363, 0.3058], ["H", "4a", 0.1022, 0.1742, 0.9117], ["H", "4a", 0.1824, 0.0179, 0.2408], ["H", "4a", 0.1835, 0.4051, 0.9932], ["H", "4a", 0.201, 0.2336, 0.3314], ["H", "4a", 0.1941, 0.3715, 0.6996], ["H", "4a", 0.2202, 0.038, 0.46], ["H", "4a", 0.2879, 0.26, 0.6716], ["H", "4a", 0.3092, 0.3239, 0.4136], ["H", "4a", 0.3591, 0.1581, 0.5301], ["H", "4a", 0.3645, 0.1784, 0.9385], ["H", "4a", 0.3833, 0.3692, 0.486], ["H", "4a", 0.4461, 0.1002, 0.5058], ["H", "4a", 0.4654, 0.459, 0.3802], ["H", "4a", 0.4845, 0.4364, 0.0843], ["O", "4a", 0.099, 0.4575, 0.7208], ["O", "4a", 0.459, 0.1951, 0.7344], ["N", "4a", 0.0469, 0.4923, 0.6132], ["N", "4a", 0.0616, 0.2303, 0.4651], ["N", "4a", 0.1109, 0.2673, 0.4253], ["N", "4a", 0.2637, 0.3121, 0.1191], ["N", "4a", 0.3958, 0.0897, 0.2469], ["N", "4a", 0.4392, 0.0408, 0.387]], "relaxed_in": "r²SCAN+rVV10", "starting_structure": "a measured one from the Crystallography Open Database"}, "ground_state": {"method": "r²SCAN+rVV10", "program": "dft", "energy_above_hull_meV_per_atom": 278, "magnetic_order": "none"}, "notes_on_the_results": {"notes": ["By Löwdin's projections, N1's p orbital along the axis of Vzz holds 1.56 electrons, and the two across it 1.01 each on average; N4's p orbital along the axis of Vzz holds 1.62 electrons, and the two across it 1.14 each on average; N5's p orbital along the axis of Vzz holds 1.58 electrons, and the two across it 1.10 each on average. These counts move charge from anions to cations, so they compare only between sites with like neighbours, and to about 0.03 electron. In our tests such counts followed large changes of a gradient, but not always those of about 10%.", "Where the asymmetry is near 1, Vzz's sign and axis say little."]}, "run_times": {"this_property": ["r²SCAN+rVV10 single point with electric field gradients (76 atoms, 60 k-points): 48 s on 16 vCPUs (Intel Xeon).", "r²SCAN+rVV10 single point (76 atoms, 60 k-points): 62 s on 16 vCPUs (Intel Xeon).", "Together these used 29 vCPU-minutes."]}}